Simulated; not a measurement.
{"formula": "Ag4Ru6O19", "space_group": "I23", "property": "orbital make-up of the electronic states", "method": {"name": "r²SCAN, with Löwdin's projections of the states", "program": "our DFT code", "known_error": "In our tests on 61 crystals, our DFT code and VASP agreed within 0.05 eV on a centre and 1 point on a share nine times in ten, but another choice of orbitals often changes a share by 10 to 60% of itself, and typically moves a centre by 0.1 eV, or by 0.3 for an early metal's d and 0.7 for a metal's p."}, "notes": ["Our DFT code projects the states on free atoms' orbitals, made orthogonal by Löwdin's method, and our own script averages over energy, so counts and shares are approximate.", "A shell's centre is the mean energy of the middle 80% of its filled states, over all its element's atoms, and its marks are the means around their 10% and 90% points. Its count includes its share of the bonds, so a formally empty shell has one too.", "What a shell has below the lowest energy that is counted, as in the 2s bands of N, O and F, is left out, so its count can be short.", "Energies are from the Fermi level, and states are counted down to −12 eV. A shell may have gaps between its marks, so its centre is a mean and needn't be a level. Weight in a distant band can pull a mark far out, and the centre too.", "Densities of states are of both spins, and are converged to about 5%, except beside narrow peaks and in dips. Those at the Fermi level are averaged over about 0.1 eV, so beside a steep edge they take in its tail.", "The rest of the states lies in shells that aren't named, such as most elements' outer s, or in no orbital, as between the atoms. Most metals' empty p shells aren't projected on, so their neighbours' counts and shares take in part of that weight.", "The remaining notes are on the crystal's structure and ground state.", "Without a U, r²SCAN can turn an insulating oxide or halide with moments into a metal.", "r²SCAN can give a metal moments that are too large, or that the real one lacks, and can choose the wrong order."], "caution": "The crystal's structure or ground state is in some doubt; see the notes after the results.", "values": {"filled_shells": {"Ag 4d": {"electrons_per_atom": 9.7, "centre_eV": -2.24, "lower_mark_eV": -4.0, "upper_mark_eV": -1.0}, "Ru 4d": {"electrons_per_atom": 5.6, "centre_eV": -4.49, "lower_mark_eV": -7.2, "upper_mark_eV": -0.6}, "O 2p": {"electrons_per_atom": 4.8, "centre_eV": -3.71, "lower_mark_eV": -6.7, "upper_mark_eV": -1.0}}, "states_at_the_fermi_level_per_eV_per_atom": 0.44, "mean_states_per_eV_per_atom_in_ranges_from_the_fermi_level": {"−1.5 to 0 eV": 0.69, "−0.3 to 0 eV": 0.45, "0 to 0.3 eV": 0.41, "0 to 1.5 eV": 0.5}, "shares_at_the_fermi_level_percent": {"O 2p": 50, "Ru 4d": 25, "Ag 4d": 22, "the rest": 4}, "states_at_the_fermi_level_per_eV_per_atom_of_its_element": {"Ag 4d": 0.7, "Ru 4d": 0.53, "O 2p": 0.33}}, "structure": {"cell": {"a": 9.049}, "sites": [["Ag", "8c", 0.1389, 0.1389, 0.1389], ["Ru", "12e", 0.1657, 0.5, 0], ["O", "2a", 0, 0, 0], ["O", "12d", 0.3666, 0, 0], ["O", "24f", 0.0124, 0.2866, 0.3307]], "relaxed_in": "r²SCAN", "starting_structure": "a calculated one from the Alexandria database"}, "ground_state": {"method": "r²SCAN", "program": "our DFT code", "energy_above_hull_meV_per_atom": 93, "magnetic_order": "ferrimagnetic"}, "notes_on_the_results": {"notes": ["Within 1.5 eV of the Fermi level the density of states, per eV and atom and averaged over about 0.1 eV, is highest (1.10) at the lower end of that range. Within 1.5 eV of the Fermi level it is lowest (0.12) at +0.45 eV.", "The remaining notes are on the crystal's structure and ground state.", "In its magnetic order, a distortion shifts atoms by up to 0.07 Å, which is averaged out in the structure that is given.", "The ground state leaves out spin–orbit coupling, which is strong on Ru, and can change or remove the moments, and with them the order and any gap."]}, "run_times": {"this_property": ["Our DFT code, r²SCAN single point with density of states (29 atoms, 6×6×6 k-mesh, 11×11×11 k-mesh for the density of states, spin-polarised): 7.7 min on 16 vCPUs (AMD EPYC)."]}}